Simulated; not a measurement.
{"title": "PH₃(g) → PH₂* + H*, at two neighbouring top atoms (bare Si and bare Si) on otherwise H-covered Si(111)", "sort": "dissociative adsorption", "process": "epitaxy on Si from the vapour, or its doping, pretreatment or contamination", "equation": "PH₃(g) → PH₂* + H*", "surface": "H-covered Si(111): unreconstructed. Each dangling bond bears H, except at the reacting site. The site is two neighbouring top atoms (Si and Si), which are bare. What it costs to uncover a site isn't counted. In the equation, * marks a group on the surface.", "molecules": ["phosphine"], "series": [{"series": "dissociative adsorption, as the face changes (reaction: PH₃(g) → PH₂* + H*; crystal: Si; cover of the other sites: H)", "what_changes": "the face", "here": "(111), at two neighbouring top atoms (bare Si and bare Si)"}, {"series": "dissociative adsorption, as the reaction changes (crystal: Si; face: (111); cover of the other sites: H; at two neighbouring top atoms (bare Si and bare Si))", "what_changes": "the reaction", "here": "PH₃(g) → PH₂* + H*"}, {"series": "dissociative adsorption, as the crystal changes (reaction: PH₃(g) → PH₂* + H*; face: (111); cover of the other sites: H; site: two neighbouring top atoms)", "what_changes": "the crystal", "here": "Si, at two neighbouring top atoms (bare Si and bare Si)"}], "method": {"slab": "The slab has 8 atomic layers, and was built at the bulk's r²SCAN+rVV10 lattice constants. Its lowest two layers are held, as is the underside's ending of H. The top's reconstruction and cover were chosen, and weren't tested against others. For this record DFT relaxed all but the 27 held atoms of the slab's 88 (Si₇₂H₁₆), in a periodic cell of 11.53 by 11.53 Å at 120° (1.15 nm²) that is 27.5 Å high.", "dft": "Plane-wave PAW DFT in our DFT code, with a cutoff of 510 eV (around which the plane waves fade out), a 2×2 mesh of k-points shifted from Γ by 0.5 and 0.5 of a step, Gaussian smearing of 0.02 eV and a dipole correction. Each gas is one molecule in a box, at the same cutoff. Structures were converged on r²SCAN+rVV10's own forces, to 0.03 eV/Å unless a doubt says otherwise, by our optimiser, in which a learned potential only chooses the next point. Each energy is then a single point with a search for lower electronic states, magnetic ones included. The values in HSE06-D3(BJ), rev-vdW-DF2 and RPBE are such single points on r²SCAN+rVV10's structures, and not those methods' own minima or saddles. RPBE has no dispersion term, so can put a state that dispersion binds, as it does a large adsorbed molecule, far too high.", "search": "Paths were searched with the potential PET-MAD (PET-MAD-S 1.6, learned from r²SCAN without spin), with D3(BJ) added. From 2 choices of reacting atoms it relaxed 98 poses with the bonds half made, tried to climb from 4 of them to saddles, and drove the bonds from 10 other starts, and found 13 paths, repeats included. One of the lowest paths was then tried in DFT. Each saddle has a negative curvature in DFT, and was followed down on both sides. A lower path, or another reaction altogether, may exist. Any barrier between the gas and the path's start wasn't searched for in DFT.", "zero_point_terms": "They are harmonic, from the vibrations of 11 atoms at and around the reacting bonds, with all the others held. Each is for r²SCAN+rVV10's own states, and needn't suit a method whose value is between others."}, "known_errors": ["This sort of step missed our check against measurements. Against 3 measured activation energies of hydrides' and HCl's sticking on Si(001) and Ge(001), with zero-point terms added and the lowest of our mechanisms for each, r²SCAN+rVV10 was off by 0.33 eV on average (98% of their mean size), and too low in each. On the same structures the error was 0.26 eV (77%) in HSE06-D3(BJ), 0.21 eV (62%) in rev-vdW-DF2, 0.19 eV (57%) in RPBE. An apparent activation energy of sticking is only a rough measure of the saddle's energy from the gas.", "In 94 random steps of this kind, a second search with two to four times the tries found a path more than 0.1 eV lower, or one with no barrier, in 6, where barriers averaged 1.0 eV. Six slower ones hadn't ended, and neither search can find a mechanism that wasn't among its routes.", "On our structures, mostly of non-metals, VASP's single points repeated 133 of r²SCAN+rVV10's barriers to 0.008 eV on average (1% of their mean size), and 159 reaction energies to 0.012 eV (1%). A finer k-mesh moved such values by under 0.01 eV on average (under 1%), and by 0.17 eV at most.", "Energies are electronic ones, extrapolated to no smearing, with no zero-point, thermal or entropy terms and no spin–orbit coupling. They hold for this slab and coverage, and the slab's size wasn't varied for this case."], "reacting_bonds": {"site_and_mechanism": "PH₂ goes to a surface Si atom and H to the other", "bonds_to_form": ["P89–Si5", "H90–Si1"], "bonds_to_break": ["P89–H90"]}, "outcome": "One saddle was found on the path.", "values": [{"quantity": "barrier", "definition": "The energy of the saddle less that of the path's start.", "eV": {"r²SCAN+rVV10": 0.09, "HSE06-D3(BJ)": 0.12, "rev-vdW-DF2": 0.1, "RPBE": 0.11}, "agreement": "The slab's 3 methods with dispersion span 0.03 eV.", "zero_point_term_to_add_eV": {"r²SCAN+rVV10": -0.1}}, {"quantity": "saddle's energy from the gas", "definition": "The energy of the saddle less that of the reactants apart. It's negative where the saddle lies below the gas's level.", "eV": {"r²SCAN+rVV10": -0.94, "HSE06-D3(BJ)": -1.08, "rev-vdW-DF2": -1.04, "RPBE": -0.52}, "agreement": "The slab's 3 methods with dispersion agree on the sign, and span 0.14 eV, or 15% of r²SCAN+rVV10's value. RPBE, without dispersion, has the same sign as r²SCAN+rVV10.", "zero_point_term_to_add_eV": {"r²SCAN+rVV10": -0.02}}, {"quantity": "reverse barrier", "definition": "The energy of the saddle less that of the path's end.", "eV": {"r²SCAN+rVV10": 1.68, "HSE06-D3(BJ)": 1.64, "rev-vdW-DF2": 1.58, "RPBE": 1.63}, "agreement": "The slab's 3 methods with dispersion span 0.10 eV, or 6% of r²SCAN+rVV10's value.", "zero_point_term_to_add_eV": {"r²SCAN+rVV10": -0.07}}, {"quantity": "adsorption energy", "definition": "The energy of the path's start less that of the reactants apart. It's negative where the gas binds. In that state Si5–P89 formed already, though none of the step's bonds has parted. Only places near the reacting sites were searched.", "eV": {"r²SCAN+rVV10": -1.03, "HSE06-D3(BJ)": -1.19, "rev-vdW-DF2": -1.14, "RPBE": -0.63}, "agreement": "The slab's 3 methods with dispersion agree on the sign, and span 0.16 eV, or 16% of r²SCAN+rVV10's value. RPBE, without dispersion, has the same sign as r²SCAN+rVV10.", "zero_point_term_to_add_eV": {"r²SCAN+rVV10": 0.09}}, {"quantity": "reaction energy", "definition": "The energy of the path's end less that of the reactants apart. It's negative where the step releases energy. The product is the minimum in which this path ends, and may not be the lowest.", "eV": {"r²SCAN+rVV10": -2.62, "HSE06-D3(BJ)": -2.72, "rev-vdW-DF2": -2.62, "RPBE": -2.15}, "agreement": "The slab's 3 methods with dispersion agree on the sign, and span 0.10 eV, or 4% of r²SCAN+rVV10's value. RPBE, without dispersion, has the same sign as r²SCAN+rVV10.", "zero_point_term_to_add_eV": {"r²SCAN+rVV10": 0.05}}], "rate_constants": {"about": "log₁₀ of rates in s⁻¹ over one saddle at one site, by harmonic transition-state theory. Each takes its method's energies, and r²SCAN+rVV10's quantum vibrations of the atoms that the zero-point terms cover, with those under 50 cm⁻¹ raised to that. The spread is that of the methods with dispersion. It isn't the whole error, since tunnelling, other paths, anharmonic motion and the other atoms' entropy are left out. None is given where a barrier is too low for the theory, or from a molecule that the method binds by under 3kT. They haven't been checked against measurements, and aren't rates of growth or etching.", "tables": [{"of": "Backwards from the path's end over the saddle.", "rates": [{"celsius": 400, "log10_per_second": {"r²SCAN+rVV10": 0.4, "HSE06-D3(BJ)": 0.7, "rev-vdW-DF2": 1.2, "RPBE": 0.8}, "spread_in_decades": 0.8}, {"celsius": 600, "log10_per_second": {"r²SCAN+rVV10": 3.2, "HSE06-D3(BJ)": 3.5, "rev-vdW-DF2": 3.8, "RPBE": 3.6}, "spread_in_decades": 0.6}, {"celsius": 800, "log10_per_second": {"r²SCAN+rVV10": 5.0, "HSE06-D3(BJ)": 5.2, "rev-vdW-DF2": 5.5, "RPBE": 5.3}, "spread_in_decades": 0.5}, {"celsius": 1000, "log10_per_second": {"r²SCAN+rVV10": 6.2, "HSE06-D3(BJ)": 6.4, "rev-vdW-DF2": 6.6, "RPBE": 6.4}, "spread_in_decades": 0.4}]}]}, "states": {"about": "All of these are r²SCAN+rVV10's, unless a key names another method. An atom's number is its place in the cell, and a bonded neighbour is any atom within about 1.3 times the sum of the covalent radii, which at a saddle can be a mere contact. Energies count from the surface before the step, with any arriving gas far away. An imaginary wavenumber is from DFT's curvature along a direction that the optimiser's model gave, so its size is a lower limit. Stiff vibrations are the harmonic ones above 1300 cm⁻¹, of the atoms around the reacting bonds alone. Bader's charges are left out where their basins were doubtful, and on a slab with covalent bonds between like atoms, where their signs can mislead. Löwdin's are on another scale, and are too positive by the electrons that their orbitals miss, as their mean shows. Atoms' moments are Hirshfeld's. A slab's gap and edges are those of the whole thin slab at its k-points, surface states and underside included, so they aren't the material's own. Those points omit Γ, so they can overstate even the slab's gap, and serve only to compare states. Where a molecule has no bound empty level, its LUMO is a state of its box. The dipole is the whole cell's, and is positive where its positive end is on top.", "in_order": [{"state": "the surface before the step", "is": "a minimum", "bonded_neighbours_Å": {"Si1": "Si10 2.33, Si14 2.33, Si13 2.33", "Si5": "Si18 2.33, Si14 2.33, Si17 2.33"}, "loewdin_charges_e": {"Si1": 0.03, "Si5": 0.03, "mean of all atoms": 0.04}, "moments_muB": {"cell": 0.0, "Si1": 0.58, "Si5": -0.58}, "gap_eV": {"r²SCAN+rVV10": 1.05, "HSE06-D3(BJ)": 1.42}, "band_edges_from_the_vacuum_eV": {"r²SCAN+rVV10": {"highest_filled": -5.02, "lowest_empty": -3.98}, "HSE06-D3(BJ)": {"highest_filled": -5.24, "lowest_empty": -3.82}}, "dipole_e_Å": -0.02}, {"state": "the arriving gas", "is": "a molecule of PH₃", "lengths_Å": {"P89–H90": 1.42}, "stiff_vibrations_per_cm": [2395, 2403, 2405], "bonded_neighbours_Å": {"P89": "H90 1.42, H91 1.42, H92 1.42", "H90": "P89 1.42"}, "loewdin_charges_e": {"P89": 0.06, "H90": 0.04, "mean of all atoms": 0.05}, "homo_lumo_gap_eV": {"r²SCAN+rVV10": 6.77, "HSE06-D3(BJ)": 6.92}}, {"state": "the path's start", "is": "a minimum", "energy_eV": -1.03, "lengths_Å": {"P89–Si5": 2.29, "H90–Si1": 3.49, "P89–H90": 1.4}, "stiff_vibrations_per_cm": [2445, 2467, 2482], "bonded_neighbours_Å": {"Si1": "Si14 2.37, Si13 2.37, Si10 2.38", "Si5": "P89 2.29, Si17 2.35, Si18 2.35, Si14 2.36", "P89": "H90 1.40, H92 1.41, H91 1.41, Si5 2.29", "H90": "P89 1.40"}, "loewdin_charges_e": {"Si1": -0.28, "Si5": 0.11, "P89": 0.48, "H90": 0.09, "mean of all atoms": 0.04}, "gap_eV": {"r²SCAN+rVV10": 1.19, "HSE06-D3(BJ)": 1.58}, "dipole_e_Å": 0.47}, {"state": "the saddle", "is": "a saddle", "energy_eV": -0.94, "lengths_Å": {"P89–Si5": 2.27, "H90–Si1": 2.07, "P89–H90": 1.58}, "angles_deg": {"H90–P89–Si5": 100, "P89–H90–Si1": 143}, "imaginary_wavenumber_per_cm": 476, "stiff_vibrations_per_cm": [2431, 2465], "bonded_neighbours_Å": {"Si1": "Si13 2.37, Si14 2.37, Si10 2.37", "Si5": "P89 2.27, Si17 2.35, Si18 2.35, Si14 2.36", "P89": "H92 1.41, H91 1.41, H90 1.58, Si5 2.27", "H90": "P89 1.58"}, "loewdin_charges_e": {"Si1": -0.2, "Si5": 0.11, "P89": 0.33, "H90": 0.04, "mean of all atoms": 0.04}, "gap_eV": {"r²SCAN+rVV10": 1.24, "HSE06-D3(BJ)": 1.66}, "dipole_e_Å": 0.35}, {"state": "the path's end", "is": "a minimum", "energy_eV": -2.62, "lengths_Å": {"P89–Si5": 2.27, "H90–Si1": 1.49, "P89–H90": 3.78}, "stiff_vibrations_per_cm": [2150, 2365, 2375], "bonded_neighbours_Å": {"Si1": "H90 1.49, Si10 2.35, Si13 2.35, Si14 2.35", "Si5": "P89 2.27, Si18 2.35, Si14 2.35, Si17 2.35", "P89": "H91 1.42, H92 1.42, Si5 2.27", "H90": "Si1 1.49"}, "loewdin_charges_e": {"Si1": 0.15, "Si5": 0.15, "P89": -0.01, "H90": -0.04, "mean of all atoms": 0.04}, "gap_eV": {"r²SCAN+rVV10": 1.26, "HSE06-D3(BJ)": 1.68}, "dipole_e_Å": -0.02}]}, "structures": {"about": "Positions in Å of the reacting groups and the atoms that hold them, with the vacuum along +z. The slab is periodic in its plane, so two bonded atoms may be printed a cell apart. The minima and saddles are r²SCAN+rVV10's.", "the path's start": "Si1 0.00 2.23 18.06; Si5 1.92 5.50 17.39; Si10 0.01 0.12 16.96; Si13 -1.81 3.26 16.94; Si14 1.81 3.20 16.89; Si17 -0.05 6.68 16.87; Si18 3.89 6.69 16.88; P89 1.79 5.43 19.67; H90 0.56 4.97 20.16; H91 1.96 6.66 20.35; H92 2.72 4.60 20.32", "the saddle": "Si1 0.03 2.27 17.95; Si5 1.91 5.51 17.48; Si10 0.02 0.10 16.98; Si13 -1.84 3.29 16.93; Si14 1.85 3.24 16.81; Si17 -0.04 6.67 16.87; Si18 3.88 6.69 16.93; P89 1.47 4.94 19.63; H90 0.65 3.60 19.41; H91 0.83 5.90 20.44; H92 2.62 4.62 20.38", "the path's end": "Si1 0.00 2.22 17.67; Si5 1.92 5.55 17.67; Si10 0.00 0.00 16.90; Si13 -1.92 3.33 16.91; Si14 1.92 3.33 16.90; Si17 0.00 6.65 16.90; Si18 3.84 6.66 16.90; P89 1.78 5.45 19.94; H90 0.00 2.21 19.16; H91 2.06 6.84 20.12; H92 3.14 5.07 20.12"}, "run_times": ["relaxations with the learned potential PET-MAD and D3(BJ) (88 atoms): 55 s on 8 vCPUs (AMD EPYC).", "r²SCAN+rVV10 relaxation in our DFT code, with the learned potential PET-MAD choosing the steps, 7 runs (88 to 92 atoms): 64 to 220 s each on 16 vCPUs (AMD EPYC, Intel Xeon).", "r²SCAN+rVV10 single point in our DFT code, with a search for lower electronic states, 10 runs (88 to 92 atoms): 89 to 265 s each on 16 vCPUs (AMD EPYC).", "search for the step's paths with the learned potential PET-MAD and D3(BJ) (92 atoms): 893 s on 16 vCPUs (AMD EPYC).", "r²SCAN+rVV10 relaxation of a molecule in our DFT code, with the learned potential PET-MAD choosing the steps, 2 runs (4 atoms): 12 to 22 s each on 8 vCPUs (AMD EPYC).", "r²SCAN+rVV10 single point of a molecule in our DFT code, with a search for lower electronic states (4 atoms): 16 s on 8 vCPUs (AMD EPYC).", "r²SCAN+rVV10 search for saddles and their ends in our DFT code, with the learned potential PET-MAD choosing the steps (92 atoms): 1,053 s on 16 vCPUs (AMD EPYC).", "rev-vdW-DF2 single point of a molecule in our DFT code, with a search for lower electronic states (4 atoms): 9 s on 8 vCPUs (AMD EPYC).", "RPBE single point of a molecule in our DFT code, with a search for lower electronic states (4 atoms): 6 s on 8 vCPUs (AMD EPYC).", "HSE06-D3(BJ) single point of a molecule in our DFT code, with a search for lower electronic states (4 atoms): 10 s on 8 vCPUs (AMD EPYC).", "rev-vdW-DF2 single point in our DFT code, with a search for lower electronic states (88 atoms): 116 s on 16 vCPUs (AMD EPYC).", "RPBE single point in our DFT code, with a search for lower electronic states (88 atoms): 74 s on 16 vCPUs (AMD EPYC).", "HSE06-D3(BJ) single point in our DFT code, with a search for lower electronic states (88 atoms): 14 s on one H200.", "rev-vdW-DF2 single points on 3 structures in our DFT code, with a search for lower electronic states (92 atoms): 122 s on 16 vCPUs (AMD EPYC).", "RPBE single points on 3 structures in our DFT code, with a search for lower electronic states (92 atoms): 79 s on 16 vCPUs (AMD EPYC).", "HSE06-D3(BJ) single points on 3 structures in our DFT code, with a search for lower electronic states (92 atoms): 44 s on one H200.", "r²SCAN+rVV10 force constants by finite differences in our DFT code, 4 runs (88 to 92 atoms): 519 to 1,102 s each on 16 vCPUs (AMD EPYC).", "r²SCAN+rVV10 force constants by finite differences in our DFT code (4 atoms): 36 s on 8 vCPUs (AMD EPYC)."]}